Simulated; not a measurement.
{"material": "V₂C on GaAs(001)", "family": "metallic compounds on III–V and II–VI semiconductors", "design": {"semiconductor": "GaAs", "face": "(001)", "contact": "V2C"}, "name": "V₂C on GaAs(001)", "semiconductor": "GaAs", "semiconductor_face": "(001)", "contact": "V2C", "contact_structure": "relaxed from COD 1533881", "contact_space_group": "Pbcn", "spin": "none, so any magnetic order is left out", "terminating_element": null, "segregated_element": null, "method": "Periodic cells of alternating semiconductor and contact, each with two interfaces and its own orientation of the contact, which takes the strain. The learned potential PET-MAD chose each cell's endings and arrangement. Our DFT code then relaxed all but the semiconductor's middle in r²SCAN (PAW, 480 eV). A barrier joins r²SCAN's Fermi level to the bulk's HSE06 band edges through the electrostatic potential in that middle, with spin–orbit coupling in the valence edge. It and the interface energy are means of the cell's two interfaces. The interface energy is against the bulk semiconductor and the strained contact, whose strain energy is the learned potential's, at the chemical potentials given, and against the pure element for any added atoms. A relaxation has settled once its forces are under 0.12 eV/Å and the next step promises under 0.03 eV, or once they are under 0.35 eV/Å and two steps have gained under 0.03 eV.", "check_against_measurements": {"summary": "This method failed its comparison with measurements on such contacts. Against 47 published barriers of cleanly laid contacts on III–V crystals, nearly all pure metals and two on an antimony-covered face, it was 0.30 eV off (root mean square), and 0.19 eV too low on average. The difference between two contacts on one crystal was 0.22 eV off, which is worse than the 0.17 eV of predicting none, though the difference between two semiconductors under one metal did beat that. These compounds, the ordered alloys and interface energies are unchecked. So these values are this method's, and aren't known to be a real contact's.", "properties": {}}, "notes": ["with one cell, the barrier is that of the arrangement found, and another search could give a different one", "arsenic's chemical potential is against its layers as r²SCAN relaxed them, which lie much further apart than in grey arsenic", "every interface is clean and at 0 K; the search lets the outer 3 to 4 Å of each crystal mix, which for a reactive metal can take up most or all of the contact, as that may be only 11 Å thick", "the search is short and can miss the lowest arrangement, and the barriers have no image lowering or band bending", "the k-mesh is shifted to leave out the zone's centre, so states at a band's very edge aren't sampled; a negative barrier means that the Fermi level lies in the band, and its size is rough", "VASP supplied the band edges' small steps from the k-mesh to the true extrema, and the spin–orbit shift"], "caution": "Some of these results are doubtful; see the notes after them.", "electron_barrier_eV": 0.5, "hole_barrier_eV": 0.72, "hse06_band_gap_eV": 1.23, "interface_energy_J_per_m2": 1.56, "values_are": "means over the cells", "cells_without_a_result": 0, "barrier_standard_error_eV": 0.14, "barrier_standard_error_is": "from the 0.14 eV by which such a contact's cells usually scatter", "chemical_potentials_against_the_elements_eV": {"Ga": -0.45, "As": -0.45, "V": -0.45, "C": -0.9}, "cells": [{"contact_face": "(101)", "contact_strains_percent": [2.1, -4.9], "area_angstrom2": 112.5, "formula": "C49As61Ga55V107", "electron_barrier_eV": 0.5, "hole_barrier_eV": 0.72, "interface_energy_J_per_m2": 1.56, "rough_electron_barriers_at_the_semiconductors_upper_and_lower_faces_from_the_field_in_its_middle_eV": [0.59, 0.42], "k_mesh": [4, 2, 1], "largest_force_eV_per_angstrom": 0.031, "relaxation_settled": true, "thickest_mixed_layer_angstrom": 0.4, "contact_atoms": 156, "contact_atoms_over_3.6_angstrom_from_the_semiconductors": 96, "structure_from_the_learned_potential": {"lattice_angstrom": [[4.01, 8.019, 0.0], [-12.029, 4.01, 0.0], [5.361, -0.075, 38.658]], "species": ["V", "V", "V", "V", "V", "V", "C", "C", "C", "C", "C", "C", "C", "V", "V", "V", "V", "V", "V", "V", "V", "V", "V", "V", "V", "C", "C", "V", "C", "C", "V", "V", "V", "V", "V", "As", "As", "As", "V", "Ga", "As", "As", "Ga", "Ga", "Ga", "Ga", "Ga", "As", "As", "As", "As", "As", "As", "As", "Ga", "Ga", "Ga", "Ga", "Ga", "Ga", "Ga", "As", "As", "As", "As", "As", "As", "As", "Ga", "Ga", "Ga", "Ga", "Ga", "Ga", "Ga", "As", "As", "As", "As", "As", "As", "As", "Ga", "Ga", "Ga", "Ga", "Ga", "Ga", "Ga", "As", "As", "As", "As", "As", "As", "As", "Ga", "Ga", "Ga", "Ga", "Ga", "Ga", "Ga", "As", "As", "As", "As", "As", "As", "As", "Ga", "Ga", "Ga", "Ga", "Ga", "Ga", "Ga", "As", "As", "As", "As", "As", "As", "As", "Ga", "Ga", "Ga", "Ga", "Ga", "Ga", "Ga", "As", "As", "As", "As", "As", "As", "As", "Ga", "Ga", "Ga", "Ga", "Ga", "Ga", "Ga", "As", "As", "As", "As", "As", "As", "V", "V", "V", "V", "C", "V", "As", "V", "V", "C", "V", "V", "V", "V", "V", "V", "V", "V", "V", "C", "C", "V", "C", "C", "C", "C", "V", "V", "V", "V", "V", "V", "V", "V", "V", "V", "V", "C", "C", "C", "C", "C", "C", "V", "V", "V", "V", "V", "V", "V", "V", "V", "V", "V", "V", "C", "C", "C", "C", "C", "C", "V", "V", "V", "V", "V", "V", "V", "V", "V", "V", "V", "V", "C", "C", "C", "C", "C", "C", "V", "V", "V", "V", "V", "V", "V", "V", "V", "V", "V", "V", "C", "C", "C", "C", "C", "C", "V", "V", "V", "V", "V", "V", "V", "V", "V", "V", "V", "V", "C", "C", "C", "C", "C", "C", "V", "V", "V", "V", "V", "V"], "cartesian_positions_angstrom": [[-0.119, 2.998, -14.452], [-4.147, 8.937, -14.465], [-6.845, 8.328, -14.42], [-2.774, 2.274, -14.39], [-9.457, 7.609, -14.36], [-1.489, 9.555, -14.385], [-10.558, 5.878, -14.2], [0.199, 8.565, -14.159], [-8.628, 2.872, -14.162], [-5.271, 7.219, -14.15], [-3.215, 4.225, -14.117], [2.111, 5.549, -14.071], [-2.523, 7.835, -14.002], [-11.664, 4.174, -13.995], [-0.856, 6.864, -13.93], [-6.309, 5.475, -13.863], [1.818, 7.506, -13.841], [-3.626, 6.195, -13.851], [-8.926, 4.821, -13.852], [-5.975, 10.398, -12.768], [-7.206, 3.061, -12.765], [-4.477, 3.699, -12.71], [-1.83, 4.485, -12.656], [0.831, 4.979, -12.639], [-8.563, 9.784, -12.579], [-6.985, 8.698, -12.406], [-0.291, 3.348, -12.399], [-1.268, 1.657, -12.349], [-5.574, 2.065, -12.347], [-7.526, 4.954, -12.309], [-10.695, 6.234, -12.265], [-5.342, 7.742, -12.237], [0.083, 9.02, -12.165], [-7.914, 6.918, -12.136], [-2.537, 8.321, -12.115], [-11.505, 3.982, -11.502], [-0.569, 6.643, -11.434], [-3.962, 5.824, -11.355], [-9.018, 4.384, -11.129], [1.919, 7.408, -11.068], [-4.295, 9.764, -11.011], [-9.65, 8.11, -10.918], [-2.749, 2.571, -10.534], [-6.409, 6.047, -10.257], [-5.303, 1.979, -10.024], [-2.189, 6.078, -9.666], [-5.749, 10.126, -9.165], [-6.029, 4.029, -8.726], [-9.949, 4.378, -8.556], [1.991, 7.185, -8.553], [-2.064, 3.931, -8.565], [-2.056, 8.139, -8.437], [-6.074, 7.908, -8.409], [2.041, 4.653, -8.447], [-8.022, 11.984, -7.214], [-4.077, 4.014, -7.151], [-0.003, 7.899, -7.117], [-7.964, 4.027, -7.132], [-0.012, 3.993, -7.152], [-4.044, 8.039, -6.991], [-8.03, 8.087, -6.992], [-0.013, 1.971, -5.76], [-0.025, 5.953, -5.656], [-8.02, 6.021, -5.682], [-7.993, 10.086, -5.637], [-3.997, 1.965, -5.746], [-4.011, 5.983, -5.67], [-4.01, 10.073, -5.656], [-6.015, 10.024, -4.253], [-10.024, 6.015, -4.253], [-6.015, 2.005, -4.253], [-6.015, 6.015, -4.253], [2.005, 6.015, -4.253], [-2.005, 2.005, -4.253], [-2.005, 6.015, -4.253], [-10.024, 4.01, -2.835], [2.005, 4.01, -2.835], [-6.015, 4.01, -2.835], [-6.015, 8.019, -2.835], [2.005, 8.019, -2.835], [-2.005, 4.01, -2.835], [-2.005, 8.019, -2.835], [-4.01, 8.019, -1.418], [-8.019, 4.01, -1.418], [0.0, 8.019, -1.418], [-4.01, 4.01, -1.418], [-8.019, 8.019, -1.418], [0.0, 0.0, -1.418], [0.0, 4.01, -1.418], [-4.01, 10.024, 0.0], [-8.019, 6.015, 0.0], [-4.01, 2.005, 0.0], [-4.01, 6.015, 0.0], [-8.019, 10.024, 0.0], [0.0, 2.005, 0.0], [0.0, 6.015, 0.0], [-2.005, 6.015, 1.418], [-6.015, 2.005, 1.418], [2.005, 6.015, 1.418], [-2.005, 2.005, 1.418], [-6.015, 6.015, 1.418], [-6.015, 10.024, 1.418], [-10.024, 6.015, 1.418], [-2.005, 8.019, 2.835], [-6.015, 4.01, 2.835], [2.005, 8.019, 2.835], [-2.005, 4.01, 2.835], [-6.015, 8.019, 2.835], [-10.024, 4.01, 2.835], [2.005, 4.01, 2.835], [0.0, 4.01, 4.253], [0.0, 8.019, 4.253], [-8.019, 8.019, 4.253], [0.0, 0.0, 4.253], [-4.01, 4.01, 4.253], [-4.01, 8.019, 4.253], [-8.019, 4.01, 4.253], [0.004, 6.017, 5.724], [-3.994, 1.998, 5.669], [-8.051, 10.031, 5.658], [-0.03, 2.006, 5.69], [-3.955, 6.013, 5.696], [-4.012, 10.021, 5.692], [-8.03, 6.014, 5.623], [-6.022, 6.036, 6.982], [-10.013, 5.99, 7.04], [-6.065, 10.084, 7.055], [-1.972, 10.009, 7.076], [2.02, 6.061, 7.144], [-2.039, 1.964, 7.151], [-1.972, 6.001, 7.205], [-6.093, 4.069, 8.415], [-6.108, 8.035, 8.414], [1.95, 3.972, 8.463], [-10.081, 4.029, 8.515], [-1.844, 8.063, 8.596], [-2.056, 3.924, 8.672], [2.15, 8.018, 8.665], [-4.037, 8.264, 9.658], [0.037, 3.158, 9.79], [-8.104, 7.854, 9.871], [-4.199, 4.23, 9.931], [-8.078, 3.976, 9.897], [0.23, 8.176, 10.15], [0.163, 0.464, 10.211], [-4.139, 6.425, 11.262], [-4.956, 9.988, 11.403], [-8.847, 5.912, 11.488], [-5.512, 2.904, 11.686], [0.081, 4.591, 11.76], [-8.254, 9.323, 11.867], [0.674, 2.115, 12.257], [-3.003, 8.643, 12.345], [-6.119, 7.715, 12.408], [-0.177, 9.06, 12.463], [-1.424, 7.528, 12.548], [-7.722, 3.9, 12.595], [-1.759, 1.869, 12.701], [2.861, 7.428, 12.748], [-6.597, 11.504, 12.732], [-7.325, 5.953, 12.804], [0.278, 6.622, 12.878], [-2.342, 5.838, 12.877], [-5.369, 5.108, 12.982], [1.963, 4.658, 13.711], [-3.373, 3.275, 14.009], [-4.664, 9.811, 13.997], [-0.702, 3.853, 13.985], [-5.984, 2.588, 14.124], [-7.423, 9.392, 14.127], [-9.106, 3.759, 14.107], [-3.778, 5.209, 14.194], [-9.275, 5.742, 14.125], [1.704, 6.557, 14.219], [1.061, 2.825, 14.143], [-5.839, 8.218, 14.265], [-4.367, 1.539, 14.395], [-4.124, 7.178, 14.51], [-1.456, 7.9, 14.584], [1.275, 8.491, 14.639], [-0.014, 1.133, 14.586], [-6.795, 6.527, 14.632], [-5.081, 4.717, 15.72], [0.291, 6.069, 15.659], [-6.396, 11.425, 15.668], [-7.798, 4.031, 15.644], [-2.412, 5.402, 15.653], [2.928, 6.746, 15.745], [-8.173, 5.979, 15.891], [-2.761, 7.352, 15.978], [-1.351, 0.694, 16.02], [-6.146, 3.011, 16.039], [-0.738, 4.351, 15.936], [-7.472, 9.712, 16.054], [-3.214, 9.298, 16.243], [-1.819, 2.638, 16.246], [-8.536, 7.945, 16.176], [-4.518, 1.947, 16.315], [0.887, 3.269, 16.106], [-5.877, 8.604, 16.239], [-6.74, 6.24, 17.404], [-1.36, 7.591, 17.423], [0.001, 0.932, 17.451], [-4.042, 6.901, 17.425], [1.342, 8.24, 17.461], [-9.379, 5.569, 17.397], [-5.104, 5.182, 17.674], [0.256, 6.513, 17.644], [-10.432, 3.847, 17.656], [-3.114, 2.173, 17.71], [-9.835, 7.511, 17.638], [-4.495, 8.84, 17.689], [-3.452, 4.133, 17.956], [1.892, 5.459, 17.93], [-4.798, 10.803, 17.938], [-6.15, 3.482, 17.957], [-0.779, 4.797, 17.907], [-7.463, 10.172, 17.963], [-4.454, 1.69, 19.128], [0.896, 3.054, 19.113], [-5.8, 8.376, 19.127], [-3.131, 9.052, 19.123], [-1.776, 2.391, 19.142], [-8.478, 7.724, 19.093], [-7.465, 2.993, 19.381], [-2.085, 4.35, 19.382], [-8.788, 9.683, 19.385], [-1.483, 7.996, 19.395], [-0.135, 1.33, 19.409], [-6.842, 6.668, 19.38], [-2.562, 6.28, 19.63], [2.794, 7.621, 19.637], [-7.91, 4.945, 19.618], [0.129, 6.912, 19.637], [-10.554, 4.256, 19.635], [-5.23, 5.591, 19.637], [-6.085, 3.232, 20.815], [-0.732, 4.588, 20.847], [-7.412, 9.931, 20.843], [-3.4, 3.885, 20.832], [1.958, 5.231, 20.847], [-4.74, 10.567, 20.84], [-4.475, 2.151, 21.073], [0.883, 3.513, 21.087], [-5.81, 8.844, 21.087], [1.507, 7.161, 21.109], [-9.187, 4.502, 21.078], [-3.85, 5.827, 21.086], [-2.834, 1.093, 21.333], [-9.506, 6.468, 21.34], [-4.174, 7.787, 21.352], [-1.513, 8.456, 21.353], [-0.129, 1.791, 21.352], [-6.856, 7.14, 21.336], [0.177, 6.692, 22.548], [-10.474, 4.035, 22.523], [-5.168, 5.359, 22.515], [-2.506, 6.042, 22.534], [2.875, 7.415, 22.585], [-7.844, 4.725, 22.51], [-2.841, 7.998, 22.798], [-1.488, 1.404, 22.718], [-8.167, 6.682, 22.787], [-0.865, 4.984, 22.821], [-7.511, 10.33, 22.798], [-6.224, 3.639, 22.752], [-1.959, 3.276, 23.055], [-8.621, 8.614, 23.079], [-3.294, 9.941, 23.084], [0.752, 3.908, 23.072], [-5.91, 9.23, 23.077], [-4.614, 2.567, 23.028]]}, "structure_relaxed_in_r2scan": {"lattice_angstrom": [[4.01, 8.019, 0.0], [-12.029, 4.01, 0.0], [5.321, 0.015, 38.612]], "species": ["V", "V", "V", "V", "V", "V", "C", "C", "C", "C", "C", "C", "C", "V", "V", "V", "V", "V", "V", "V", "V", "V", "V", "V", "V", "C", "C", "V", "C", "C", "V", "V", "V", "V", "V", "As", "As", "As", "V", "Ga", "As", "As", "Ga", "Ga", "Ga", "Ga", "Ga", "As", "As", "As", "As", "As", "As", "As", "Ga", "Ga", "Ga", "Ga", "Ga", "Ga", "Ga", "As", "As", "As", "As", "As", "As", "As", "Ga", "Ga", "Ga", "Ga", "Ga", "Ga", "Ga", "As", "As", "As", "As", "As", "As", "As", "Ga", "Ga", "Ga", "Ga", "Ga", "Ga", "Ga", "As", "As", "As", "As", "As", "As", "As", "Ga", "Ga", "Ga", "Ga", "Ga", "Ga", "Ga", "As", "As", "As", "As", "As", "As", "As", "Ga", "Ga", "Ga", "Ga", "Ga", "Ga", "Ga", "As", "As", "As", "As", "As", "As", "As", "Ga", "Ga", "Ga", "Ga", "Ga", "Ga", "Ga", "As", "As", "As", "As", "As", "As", "As", "Ga", "Ga", "Ga", "Ga", "Ga", "Ga", "Ga", "As", "As", "As", "As", "As", "As", "V", "V", "V", "V", "C", "V", "As", "V", "V", "C", "V", "V", "V", "V", "V", "V", "V", "V", "V", "C", "C", "V", "C", "C", "C", "C", "V", "V", "V", "V", "V", "V", "V", "V", "V", "V", "V", "C", "C", "C", "C", "C", "C", "V", "V", "V", "V", "V", "V", "V", "V", "V", "V", "V", "V", "C", "C", "C", "C", "C", "C", "V", "V", "V", "V", "V", "V", "V", "V", "V", "V", "V", "V", "C", "C", "C", "C", "C", "C", "V", "V", "V", "V", "V", "V", "V", "V", "V", "V", "V", "V", "C", "C", "C", "C", "C", "C", "V", "V", "V", "V", "V", "V", "V", "V", "V", "V", "V", "V", "C", "C", "C", "C", "C", "C", "V", "V", "V", "V", "V", "V"], "cartesian_positions_angstrom": [[-0.112, 3.006, -14.439], [-4.153, 8.931, -14.43], [-6.844, 8.366, -14.409], [-2.779, 2.253, -14.373], [-9.438, 7.596, -14.345], [-1.486, 9.546, -14.365], [-10.557, 5.882, -14.155], [0.188, 8.549, -14.12], [-8.595, 2.875, -14.147], [-5.283, 7.229, -14.13], [-3.205, 4.219, -14.099], [2.139, 5.527, -14.07], [-2.52, 7.835, -13.964], [-11.627, 4.164, -13.958], [-0.859, 6.826, -13.919], [-6.319, 5.485, -13.828], [1.806, 7.466, -13.846], [-3.628, 6.186, -13.831], [-8.921, 4.828, -13.848], [-5.962, 10.474, -12.766], [-7.151, 3.106, -12.769], [-4.426, 3.685, -12.674], [-1.778, 4.504, -12.688], [0.897, 4.982, -12.603], [-8.559, 9.841, -12.561], [-6.986, 8.75, -12.418], [-0.286, 3.33, -12.378], [-1.251, 1.586, -12.391], [-5.559, 2.068, -12.36], [-7.555, 4.999, -12.274], [-10.69, 6.255, -12.222], [-5.376, 7.74, -12.237], [0.05, 8.973, -12.149], [-7.928, 6.977, -12.115], [-2.525, 8.31, -12.087], [-11.492, 4.006, -11.437], [-0.578, 6.62, -11.406], [-3.955, 5.846, -11.333], [-8.994, 4.337, -11.11], [1.883, 7.41, -11.058], [-4.274, 9.762, -11.041], [-9.639, 8.143, -10.852], [-2.797, 2.741, -10.704], [-6.38, 6.054, -10.28], [-5.311, 1.968, -10.069], [-2.211, 6.125, -9.62], [-5.755, 10.132, -9.186], [-6.034, 4.036, -8.735], [-9.934, 4.383, -8.529], [1.987, 7.186, -8.531], [-2.058, 3.928, -8.612], [-2.045, 8.169, -8.375], [-6.056, 7.91, -8.404], [2.042, 4.68, -8.391], [-8.009, 11.974, -7.208], [-4.058, 4.023, -7.18], [0.001, 7.898, -7.076], [-7.949, 4.023, -7.124], [-0.043, 3.995, -7.161], [-4.04, 8.039, -6.97], [-8.008, 8.088, -6.982], [-0.013, 1.97, -5.752], [-0.028, 5.941, -5.637], [-8.021, 6.021, -5.67], [-7.99, 10.087, -5.621], [-3.993, 1.982, -5.732], [-4.014, 5.976, -5.663], [-4.011, 10.076, -5.64], [-6.015, 10.024, -4.253], [-10.024, 6.015, -4.253], [-6.015, 2.005, -4.253], [-6.015, 6.015, -4.253], [2.005, 6.015, -4.253], [-2.005, 2.005, -4.253], [-2.005, 6.015, -4.253], [-10.024, 4.01, -2.835], [2.005, 4.01, -2.835], [-6.015, 4.01, -2.835], [-6.015, 8.019, -2.835], [2.005, 8.019, -2.835], [-2.005, 4.01, -2.835], [-2.005, 8.019, -2.835], [-4.01, 8.019, -1.418], [-8.019, 4.01, -1.418], [0.0, 8.019, -1.418], [-4.01, 4.01, -1.418], [-8.019, 8.019, -1.418], [0.0, 0.0, -1.418], [0.0, 4.01, -1.418], [-4.01, 10.024, 0.0], [-8.019, 6.015, 0.0], [-4.01, 2.005, 0.0], [-4.01, 6.015, 0.0], [-8.019, 10.024, 0.0], [0.0, 2.005, 0.0], [0.0, 6.015, 0.0], [-2.005, 6.015, 1.418], [-6.015, 2.005, 1.418], [2.005, 6.015, 1.418], [-2.005, 2.005, 1.418], [-6.015, 6.015, 1.418], [-6.015, 10.024, 1.418], [-10.024, 6.015, 1.418], [-2.005, 8.019, 2.835], [-6.015, 4.01, 2.835], [2.005, 8.019, 2.835], [-2.005, 4.01, 2.835], [-6.015, 8.019, 2.835], [-10.024, 4.01, 2.835], [2.005, 4.01, 2.835], [0.0, 4.01, 4.253], [0.0, 8.019, 4.253], [-8.019, 8.019, 4.253], [0.0, 0.0, 4.253], [-4.01, 4.01, 4.253], [-4.01, 8.019, 4.253], [-8.019, 4.01, 4.253], [0.014, 6.015, 5.71], [-3.994, 1.993, 5.654], [-8.043, 10.025, 5.659], [-0.011, 1.999, 5.678], [-3.953, 6.009, 5.685], [-4.03, 10.013, 5.676], [-8.019, 6.012, 5.616], [-6.014, 6.031, 6.988], [-9.99, 5.967, 7.046], [-6.065, 10.047, 7.079], [-1.988, 9.976, 7.044], [2.027, 6.042, 7.145], [-2.026, 1.936, 7.122], [-1.965, 5.979, 7.186], [-6.104, 4.029, 8.367], [-6.06, 8.004, 8.444], [1.984, 3.957, 8.443], [-10.059, 4.001, 8.524], [-1.848, 8.044, 8.558], [-2.024, 3.897, 8.609], [2.168, 8.006, 8.646], [-3.996, 8.22, 9.749], [0.058, 3.155, 9.771], [-8.08, 7.814, 9.881], [-4.176, 4.246, 9.837], [-8.037, 3.96, 9.924], [0.214, 8.233, 10.097], [0.164, 0.496, 10.196], [-4.099, 6.301, 11.261], [-5.004, 9.948, 11.445], [-8.9, 5.932, 11.443], [-5.569, 2.97, 11.666], [0.127, 4.622, 11.728], [-8.256, 9.334, 11.837], [0.725, 2.129, 12.241], [-3.063, 8.635, 12.547], [-6.096, 7.638, 12.423], [-0.21, 9.087, 12.411], [-1.42, 7.564, 12.495], [-7.772, 3.928, 12.594], [-1.765, 1.924, 12.646], [2.9, 7.44, 12.742], [-6.657, 11.616, 12.796], [-7.342, 5.971, 12.785], [0.33, 6.681, 12.812], [-2.302, 5.863, 12.952], [-5.414, 5.129, 13.07], [1.97, 4.674, 13.755], [-3.273, 3.296, 14.082], [-4.694, 9.851, 14.021], [-0.682, 3.903, 13.98], [-5.972, 2.618, 14.087], [-7.44, 9.396, 14.112], [-9.106, 3.811, 14.11], [-3.749, 5.228, 14.209], [-9.261, 5.806, 14.129], [1.715, 6.582, 14.199], [1.064, 2.852, 14.138], [-5.864, 8.24, 14.272], [-4.361, 1.569, 14.35], [-4.157, 7.192, 14.524], [-1.438, 7.886, 14.573], [1.254, 8.506, 14.628], [-0.052, 1.19, 14.56], [-6.79, 6.529, 14.633], [-5.056, 4.755, 15.726], [0.288, 6.114, 15.634], [-6.387, 11.457, 15.647], [-7.768, 4.074, 15.622], [-2.4, 5.45, 15.689], [2.932, 6.798, 15.718], [-8.2, 6.026, 15.893], [-2.774, 7.396, 15.969], [-1.369, 0.74, 16.006], [-6.122, 3.045, 16.006], [-0.718, 4.383, 15.933], [-7.473, 9.745, 16.031], [-3.22, 9.336, 16.196], [-1.837, 2.694, 16.22], [-8.567, 8.0, 16.154], [-4.515, 1.958, 16.29], [0.89, 3.27, 16.101], [-5.883, 8.626, 16.249], [-6.754, 6.301, 17.383], [-1.372, 7.649, 17.408], [-0.013, 0.988, 17.428], [-4.039, 6.935, 17.432], [1.341, 8.27, 17.448], [-9.394, 5.608, 17.39], [-5.13, 5.228, 17.66], [0.232, 6.552, 17.623], [-10.46, 3.884, 17.628], [-3.11, 2.208, 17.694], [-9.831, 7.557, 17.635], [-4.478, 8.885, 17.669], [-3.47, 4.166, 17.934], [1.87, 5.499, 17.911], [-4.817, 10.84, 17.909], [-6.168, 3.516, 17.934], [-0.791, 4.825, 17.902], [-7.495, 10.207, 17.938], [-4.459, 1.753, 19.111], [0.904, 3.11, 19.11], [-5.797, 8.442, 19.109], [-3.123, 9.124, 19.105], [-1.776, 2.445, 19.13], [-8.478, 7.794, 19.089], [-7.498, 3.055, 19.36], [-2.117, 4.401, 19.366], [-8.827, 9.738, 19.372], [-1.479, 8.052, 19.378], [-0.13, 1.382, 19.389], [-6.842, 6.728, 19.36], [-2.574, 6.343, 19.603], [2.78, 7.681, 19.617], [-7.931, 5.013, 19.595], [0.125, 6.954, 19.62], [-10.558, 4.285, 19.613], [-5.24, 5.635, 19.622], [-6.108, 3.325, 20.786], [-0.763, 4.666, 20.828], [-7.445, 10.006, 20.823], [-3.416, 3.943, 20.825], [1.934, 5.276, 20.851], [-4.747, 10.615, 20.835], [-4.513, 2.223, 21.052], [0.835, 3.568, 21.081], [-5.851, 8.909, 21.07], [1.492, 7.222, 21.087], [-9.197, 4.557, 21.063], [-3.852, 5.894, 21.062], [-2.872, 1.153, 21.304], [-9.546, 6.517, 21.318], [-4.212, 7.84, 21.326], [-1.548, 8.519, 21.334], [-0.176, 1.834, 21.339], [-6.899, 7.197, 21.321], [0.156, 6.782, 22.53], [-10.496, 4.113, 22.504], [-5.176, 5.451, 22.507], [-2.522, 6.124, 22.525], [2.846, 7.489, 22.563], [-7.862, 4.808, 22.506], [-2.886, 8.084, 22.766], [-1.548, 1.475, 22.707], [-8.221, 6.767, 22.766], [-0.876, 5.064, 22.813], [-7.54, 10.404, 22.774], [-6.231, 3.728, 22.734], [-1.996, 3.366, 23.017], [-8.675, 8.706, 23.049], [-3.32, 10.033, 23.035], [0.72, 3.954, 23.063], [-5.941, 9.299, 23.057], [-4.639, 2.635, 23.011]]}}], "notes_on_the_results": {"notes": ["in cell 1 the two interfaces together are rich in the semiconductor's anions, as the search could choose among a face's endings and add atoms; a real contact with fewer to draw on could have another barrier", "the chemical potentials given are in the middle of the range that the two crystals allow; the search could add or remove atoms at those, as if from a reservoir, and the interface energy includes what that gained; had the two crystals been their only source, with pure elements left over, the same cells would give about 2.0 J/m², or less if those elements reacted in turn", "the calculated gap is 0.2 to 0.4 eV narrower than the measured one"]}, "run_times": ["structure search with the learned potential PET-MAD, 2 runs (217 to 272 atoms): 1,307 to 1,313 s each on 16 vCPUs (AMD EPYC).", "r²SCAN relaxation in our DFT code (272 atoms): 638 s on 60 vCPUs (AMD EPYC).", "r²SCAN single point in our DFT code (272 atoms): 925 s on 60 vCPUs (AMD EPYC)."]}